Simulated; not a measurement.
{"material": "amorphous Al₇₆Mg₂₄ oxide", "nominal_atomic_percent": {"Al": 31.93, "Mg": 10.08, "O": 57.98}, "how_its_cells_were_made": "The learned potential PET-MAD-S 1.6 cooled 6 melts of about 100 atoms (starting temperature 3100 to 3500 K) at 68 to 76 K/ps, with its pressure corrected to DFT's, to 45% of their starting temperature, and then to 300 K in a few ps. VASP, in r²SCAN+rVV10 without spin, then relaxed each glass's atoms and volume at 0 K. Springs kept the hot anions from pairing. So fast a quench leaves more disorder than a real glass has, and the composition may really crystallise or unmix.", "cell": "Number 4 of 6. One cell's values scatter about the glass's.", "atoms_in_the_cell": {"Al": 32, "Mg": 10, "O": 58}, "structure": {"method": "A learned potential's quench, last relaxed in r²SCAN+rVV10 by our DFT code.", "cubic_cell_side_angstrom": 10.271, "positions_angstrom": {"Al": [[3.72, 9.34, 2.13], [0.92, 8.94, 6.67], [5.88, 5.42, 1.93], [6.85, 5.7, 6.97], [3.56, 4.14, 0.18], [6.26, 3.33, 5.59], [7.42, 2.86, 2.91], [2.88, 7.32, 4.56], [3.19, 3.59, 7.86], [7.9, 8.78, 6.1], [8.69, 0.35, 4.22], [3.77, 1.96, 5.78], [2.07, 0.72, 8.35], [5.87, 3.13, 8.31], [0.08, 7.99, 0.83], [9.17, 4.29, 5.25], [10.27, 1.41, 6.52], [6.72, 10.18, 1.86], [2.7, 8.36, 9.39], [5.04, 6.41, 9.26], [2.26, 6.33, 7.35], [9.89, 0.74, 1.53], [8.11, 4.28, 0.31], [4.51, 0.23, 9.59], [7.11, 0.87, 7.22], [0.84, 5.49, 9.79], [8.08, 7.7, 3.0], [2.41, 1.7, 1.19], [5.49, 6.28, 4.41], [0.17, 3.66, 2.05], [7.17, 1.22, 9.85], [7.49, 7.51, 0.12]], "Mg": [[4.52, 9.07, 6.54], [1.94, 0.76, 4.14], [5.55, 0.34, 4.41], [2.74, 6.21, 2.08], [4.23, 3.37, 3.24], [1.68, 4.16, 5.06], [9.41, 6.58, 7.0], [9.68, 9.62, 8.97], [0.26, 5.99, 3.44], [9.13, 3.45, 8.06]], "O": [[4.51, 7.48, 5.22], [6.06, 3.66, 2.16], [7.23, 5.78, 0.71], [10.19, 3.15, 6.27], [3.81, 0.23, 5.35], [2.78, 0.53, 2.4], [0.7, 2.15, 1.28], [4.51, 5.48, 3.15], [0.72, 6.26, 8.12], [6.08, 7.75, 9.44], [9.12, 7.74, 9.83], [0.28, 1.21, 8.25], [7.77, 3.45, 4.53], [8.39, 4.88, 6.98], [7.31, 3.03, 9.57], [1.59, 7.23, 0.21], [2.09, 5.86, 4.02], [2.89, 1.16, 9.88], [7.46, 8.57, 1.58], [8.19, 8.89, 4.32], [3.5, 6.98, 8.48], [10.1, 0.63, 3.29], [3.75, 9.05, 0.39], [8.21, 0.86, 1.0], [7.15, 2.64, 7.01], [0.11, 3.97, 3.77], [2.86, 8.06, 2.96], [6.41, 9.86, 6.19], [5.74, 1.22, 8.48], [2.22, 4.41, 9.33], [2.71, 2.63, 4.5], [0.98, 5.12, 1.43], [2.61, 2.01, 7.25], [4.39, 3.32, 9.23], [9.51, 8.59, 6.9], [3.2, 3.22, 1.59], [5.32, 9.59, 2.81], [5.91, 5.15, 8.33], [2.67, 4.81, 6.66], [7.27, 7.31, 6.66], [3.69, 9.7, 8.22], [2.03, 7.69, 6.11], [7.29, 1.03, 3.3], [9.7, 7.37, 2.37], [8.02, 0.28, 8.6], [4.45, 5.66, 0.58], [1.04, 0.17, 5.8], [8.67, 3.52, 1.81], [9.57, 4.54, 9.66], [5.3, 2.29, 4.54], [8.67, 0.75, 5.94], [6.0, 5.09, 5.56], [6.8, 6.51, 3.23], [9.59, 6.02, 5.1], [0.28, 9.7, 0.63], [5.78, 0.61, 0.55], [4.75, 3.14, 6.79], [1.37, 9.19, 8.4]]}}, "density": {"method": "The volume that VASP's r²SCAN+rVV10 gave after the learned potential's quench.", "known_error": "It was 4% from the measured density (root mean square) in 45 oxide glasses and dense films.", "g_per_cm3": 3.12}, "thermal_conductivity": {"method": "Calculated by the harmonic theory of Allen and Feldman, in r²SCAN+rVV10 without spin, by our plane-wave PAW DFT code. That relaxed the cell's atoms again at its volume, to 0.003 eV/Å, and found its force constants by perturbation theory, at 500 eV and Γ. They were interpolated to 4×4×4 wavevectors, with the long-ranged forces of the Born charges. A mode's diffusivity sums its couplings to the others by the heat flux, and we gave that sum's delta function a Gaussian's standard deviation of 1.5 meV, which is four spacings of the lower half of the modes. The modes have Bose–Einstein statistics, and the structure is frozen at every temperature. Anharmonicity, the long free paths of sound waves, any electrons' heat and a film's interfaces are left out.", "known_error": "It usually reads low, and it failed its check on films. For about 55 bulk oxide glasses at room temperature, it gave a median 0.8 of the measured value, and 0.65 to 1.1 for eight in ten. About a quarter of those were measured as diffusivities, which we multiplied by our own heat capacities. For 19 oxide and nitride films the median was 0.8 too, but that range was 0.5 to 1.6, and it predicted the changes between one laboratory's films no better than assuming none. In–Zn and In–Ga–Zn oxides read 0.45 to 0.75, and no oxide of Hf or Zr could be checked. Other temperatures are nearly unchecked, and the cold values can be much lower still, as Si₃N₄'s was at 100 K.", "cautions": ["Some of these results are doubtful; see the notes after them."], "at_300_k_w_per_m_k": 1.5, "along_x_y_and_z_at_300_k_w_per_m_k": [1.46, 1.43, 1.61], "by_temperature_w_per_m_k": {"100 K": 0.585, "150 K": 0.927, "200 K": 1.18, "250 K": 1.37, "300 K": 1.5, "400 K": 1.67, "500 K": 1.76, "600 K": 1.82}, "notes_on_the_results": {"cautions": ["In this cell, halving or doubling the Gaussian changes the value at 100 K by 12%."]}}, "dielectric_response": {"method": "Perturbation theory in r²SCAN+rVV10 by our DFT code, on a shifted 2×2×2 mesh, with the ions' part from the harmonic modes at Γ. One soft mode can dominate that part in a cell.", "known_error": "These weren't themselves checked against measurements. In 356 oxide cells both constants were a median 2% above those of a method in VASP, whose static constant erred by about 25% against measured oxides. That one was 1.6 to 1.8 times too high for five of nine films with much La or Zr, and only 0.4 to 0.6 of the four highest measured constants, those of Nb₂O₅, SrTa₂O₆, LaLuO₃ and a bismuth borate.", "electronic_dielectric_constant": 2.81, "static_dielectric_constant": 8.54, "mean_born_charges_e": {"Al": 2.69, "Mg": 2.03, "O": -1.83}}, "run_times": ["r²SCAN+rVV10 relaxation, perturbation theory with a field and Allen–Feldman sums in our DFT code (100 atoms): 308 s on 16 vCPUs (AMD EPYC)."]}